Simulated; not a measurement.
{"formula": "MgGeSb2", "space_group": "I-42d", "property": "point defect", "of": {"defect": "Mn on Mg's site"}, "method": {"name": "HSE06 supercell at one k-point, with the atoms held where r²SCAN+rVV10 left them after a search in PBEsol, and corrected for its size", "program": "VASP 6.6.1, with our DFT code for the band gap and the permittivities, and pydefect 0.10.1 for the correction", "known_error": "Twelve levels of V to Ni in five semiconductors, none an oxide or halide, lay 0.2 eV too near the valence band on average and up to 0.75."}, "notes": ["Charges from +3 to −3 were calculated, in a supercell of 48 atoms whose images lie 11.8 Å apart. There, at one mean-value k-point, away from Γ, VASP relaxed 40 defect structures with PBEsol, and then, with r²SCAN+rVV10, the best at each charge that the defect held. A relaxation stops, often at its first step in the second functional, once it is predicted to gain under 4 meV more in the first or 8 meV in the second, and that gain is counted. One that runs out of steps may have up to 50 meV left. The size correction (after Kumagai and Oba) uses a static permittivity of 14.1 to 14.9 by axis.", "Where Mn has a partly filled d or f shell, its levels are less sure, since its structures and spins come from semilocal functionals, and a hybrid too can misplace such a shell.", "Only the nearest neighbours are listed, so longer bonds may be left out.", "The remaining notes are on the crystal's structure and ground state.", "Without spin–orbit coupling, a narrow gap in r²SCAN+rVV10 of a compound of Sb, Te, Hg or Tl can be too wide as well as too narrow.", "With spin–orbit coupling a gap in r²SCAN+rVV10 is usually too narrow, so it needn't be nearer the real one than the gap without."], "values": {"host_band_gap_eV": 1.0, "stable_charges": [0], "transition_levels": []}, "structure": {"cell": {"a": 6.41, "c": 12.089}, "sites": [["Mg", "4a", 0, 0, 0], ["Ge", "4b", 0, 0, 0.5], ["Sb", "8d", 0.2717, 0.25, 0.125]], "relaxed_in": "r²SCAN+rVV10", "starting_structure": "a calculated one from the Alexandria database"}, "ground_state": {"method": "r²SCAN+rVV10", "program": "our DFT code", "energy_above_hull_meV_per_atom": 94, "magnetic_order": "none"}, "notes_on_the_results": {"notes": ["VASP then ran HSE06 on five of the defect's structures and on the perfect cell, with the atoms held. Those are the states that were stable in r²SCAN or might become so, with any other spin that lay lowest in PBEsol but that neither of the two could hold, and the hybrid hasn't tested any other charge. The valence-band top is the perfect cell's highest level, moved by r²SCAN's step from its k-point to the true top, and the gap of 1.0 eV is HSE06's by our DFT code. These values leave out spin–orbit coupling, which narrows the ground state's gap by 0.16 eV.", "The defect is neutral at every Fermi level, with no level found in the gap. No positive state was found to be stable in the gap (though the crossing (+1/0) lies only 0.29 eV inside the valence band). No negative state was found to be stable in the gap (though the crossing (0/−1) lies only 0.39 eV inside the conduction band).", "Counting from the valence-band top, the study from r²SCAN+rVV10's energies, in the same gap, has no level in the gap.", "At a charge of 0, with five unpaired electrons and 95% of the atoms' spin on one Mn, it has 4 Sb at 2.72 Å, where Mg had 4 Sb at 2.81 Å.", "In HSE06 some of the charge is in a band at a charge of +3, so that state is left out."]}, "run_times": {"this_property": ["Our DFT code, r²SCAN single point, 2 runs (8 atoms): 8 s (36 k-points) and 11 s (147 k-points) on 4 vCPUs (AMD EPYC).", "Our DFT code, r²SCAN single point with band energies, 2 runs (8 atoms, 5×5×5 k-mesh): 9 s (bands at 7 k-points) and 21 s (bands at 61 k-points) on 4 vCPUs (AMD EPYC).", "Our DFT code, HSE06 single point with band energies (8 atoms, 75 k-points, bands at 3 k-points): 64 s on 16 vCPUs (AMD EPYC).", "Our DFT code, r²SCAN single point with band energies (8 atoms, 75 k-points, bands at 4 k-points): 7 s on 4 vCPUs (AMD EPYC).", "Our DFT code, r²SCAN DFPT Γ-point phonons, permittivity and Born charges with their ground state (8 atoms, 147 k-points, further k-points of its own for the field's response): 59 s on 16 vCPUs (AMD EPYC).", "pydefect, finite-size charge corrections, 47 runs: 2 to 4 s each on 4 vCPUs (AMD EPYC), summing to 2.0 min.", "Its runs, timed or not, include those on the perfect crystal, and the semilocal search for the defect's structures."]}}